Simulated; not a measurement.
{"formula": "MgCu2", "space_group": "Fd-3m", "property": "plasma frequency and Fermi velocity", "method": {"name": "r²SCAN", "program": "The DFT code and BoltzTraP2 26.3.1", "known_error": "In our tests on 28 metals, its plasma frequencies missed the measured ones by 13% in the median and were mostly too high, most of all in the magnets Fe and FeSn, at 1.7 and 2.6 times the measured."}, "notes": ["BoltzTraP2 interpolated the bands from 1330 irreducible k-points. The sums over the Fermi surface are at 300 K, without spin–orbit coupling. The plasma frequency is Drude's, unscreened. All electrons are taken to have one mean free path λ, which isn't calculated. Correlations that make electrons heavier are left out."], "values": {"plasma_frequency_eV": 7.85, "rms_fermi_velocity_1e5_m_per_s": 9.4, "resistivity_times_mean_free_path_1e-16_ohm_m2": 7.96}, "structure": {"origin_choice": 2, "cell": {"a": 6.957}, "sites": [["Mg", "8a", 0.125, 0.125, 0.125], ["Cu", "16d", 0.5, 0.5, 0.5]], "relaxed_in": "r²SCAN", "starting_structure": "a measured one from the Crystallography Open Database"}, "ground_state": {"method": "r²SCAN", "program": "dft", "energy_above_hull_meV_per_atom": 0, "magnetic_order": "none"}, "run_times": {"this_property": ["r²SCAN single point with band energies, 7 runs (6 atoms, 8×8×8 k-mesh): from 3 s (bands at 45 k-points) to 24 s (bands at 320 k-points) on 4 vCPUs (AMD EPYC), summing to 68 s.", "r²SCAN single point with band energies, 2 runs (6 atoms, 8×8×8 k-mesh): 11 s (bands at 560 k-points) and 22 s (bands at 1,330 k-points) on 16 vCPUs (AMD EPYC).", "BoltzTraP2, band interpolation and Boltzmann transport, 5 runs (6 atoms, 5 bands): from 6 s (104 irreducible k-points) to 21 s (1,330 irreducible k-points) on 4 vCPUs (AMD EPYC), summing to 53 s.", "Together these used 17 vCPU-minutes."]}}